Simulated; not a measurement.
{"formula": "Sc3IrZn3Ge2", "space_group": "P-62m", "property": "Mössbauer parameters", "of": {"nucleus": "193Ir"}, "method": {"name": "r²SCAN", "program": "dft", "known_error": "These runs use's own PAW data, which differ from the ground state's."}, "notes": ["Spin–orbit coupling is left out, which can move the gradients at and beside Ir. In our tests it moved some heavy elements' by next to nothing, and Bi's in Bi₂Se₃ by over half."], "values": {"sites": {"Ir": {"isomer_shift_mm_per_s": 0.88, "quadrupole_splitting_mm_per_s": 0.58, "Vzz_1e21_V_per_m2": 3.76, "asymmetry": 0, "Vzz_axis": "along c"}}}, "structure": {"cell": {"a": 6.646, "c": 4.047}, "sites": [["Sc", "3f", 0.4088, 0, 0], ["Ir", "1a", 0, 0, 0], ["Zn", "3g", 0.7581, 0, 0.5], ["Ge", "2d", "1/3", "2/3", 0.5]], "relaxed_in": "r²SCAN", "starting_structure": "a guess, made by putting other elements into another crystal's structure, and relaxing or resizing it with learned potentials"}, "ground_state": {"method": "r²SCAN", "program": "dft", "energy_above_hull_meV_per_atom": 0, "magnetic_order": "none"}, "notes_on_the_results": {"notes": ["The parameters are for atoms at rest. Velocities are for the γ ray of 73 keV. The splitting has the sign of eQVzz, for the ground level's tabulated quadrupole moment Q of +751 mb (Stone, IAEA, INDC(NDS)-0833, 2021).", "At Ir, a coarser mesh of k-points changes the quadrupole splitting by 0.03 mm/s.", "By Löwdin's projections in the DFT code, Ir's d orbitals hold 8.42 electrons, and dxy + dx²−y² − (dxz + dyz)/2 − dz² is −0.04, with z along the axis of Vzz. These counts move charge from anions to cations, so they compare only between sites with like neighbours, and to about 0.03 electron. A positive imbalance makes Vzz more positive, but uneven p orbitals, which aren't counted, often outweigh it.", "The isomer shift is against Ir metal, from the density at the nucleus by a straight line that is fitted to the measured shifts of 7 sites. So few sites make the known error itself unsure, and five of them are complex ions, which we calculated in salts of our own choice."]}, "run_times": {"this_property": ["r²SCAN single point with electric field gradients (9 atoms, 2,940 k-points): 54 s on 4 vCPUs (Intel Xeon).", "r²SCAN single point with electric field gradients on a coarser k-mesh as a check (9 atoms, 1,600 k-points): 40 s on 4 vCPUs (Intel Xeon).", "r²SCAN single point (9 atoms, 768 k-points): 30 s on 4 vCPUs (AMD EPYC).", "Together these used 8.3 vCPU-minutes."]}}